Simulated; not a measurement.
{"formula": "KNpVBr6", "space_group": "P-31c", "property": "relaxed structure and formation energy", "method": {"name": "r²SCAN+U+rVV10 (U = 1 eV on V)", "program": "dft", "known_error": "On oxides and halides with a U in our tests, it missed measured formation enthalpies by 0.03 eV per atom and volumes by 2% on average."}, "notes": ["A learned potential took the relaxation's first steps, and DFT finished it. No distortion of lower symmetry was looked for, except any that an order of spins or orbitals brings, so the crystal may be unstable against one.", "The values with spin–orbit coupling rest on a further run, with no atom moved and the spins started along c. All the others leave it out. With Pa to Cm we haven't tested the coupling's effect on the formation energy against measurement, and it can differ much between functionals and between programs.", "The hull is built from a list of measured and predicted phases of these elements, in the same method. Most of those were relaxed by a learned potential and then loosely by DFT, which in a few left the potential's cell as it was.", "The energies of the metals with a U, and of O₂, F₂ and Cl₂, each have a shift that is fitted to measured formation enthalpies.", "Our list of phases has no other structure of this formula, so none was compared.", "A partly filled 5f shell has several states in r²SCAN, and a calculation can end in one that is up to 0.1 eV per atom above the lowest, with another gap and another ranking of the magnetic orders.", "The moments on neptunium are the spins alone, without the orbital moment, which opposes the spin and is usually as large or larger. The real moments on neptunium, and their order, may be quite different, or they may vanish.", "Neptunium has no stable isotope, so this crystal is radioactive.", "Its gap is called direct or indirect in the zone of the magnetic cell, which is twice as large as the crystal's primitive cell and folds its bands. r²SCAN puts the filled 5f levels of neptunium too high and the empty ones too low, so the real gap may be much wider than r²SCAN's, as it was by 1.5 to 2 eV in our tests of three dioxides.", "With spin–orbit coupling a gap in r²SCAN+U+rVV10 is usually too narrow, so it needn't be nearer the real one than the gap without.", "r²SCAN+U+rVV10 can choose the wrong magnetic order, or give one to a crystal that really has none."], "caution": "Some of these results are doubtful; see the notes after them.", "structure": {"cell": {"a": 7.155, "c": 13.787}, "sites": [["K", "2b", 0, 0, 0], ["Np", "2c", "1/3", "2/3", 0.25], ["V", "2d", "2/3", "1/3", 0.25], ["Br", "12i", 0.0251, 0.3767, 0.6354]], "relaxed_in": "r²SCAN+U+rVV10 (U = 1 eV on V)", "before_relaxation": {"source": "a calculated one from the Alexandria database", "space_group": "P-31c", "cell": {"a": 7.067, "c": 15.026}, "sites": [["K", "2b", 0, 0, 0], ["Np", "2c", "1/3", "2/3", 0.25], ["V", "2d", "2/3", "1/3", 0.25], ["Br", "12i", 0.0268, 0.3743, 0.6433]]}}, "values": {"formation_energy_eV_per_atom": -1.665, "energy_above_hull_meV_per_atom": 63, "band_gap_eV": 1.91, "gap_is_direct": false, "least_direct_gap_eV": 1.93, "density_g_per_cm3": 4.38, "volume_Å3_per_atom": 33.96, "magnetic_order": "antiferromagnetic", "kind_of_order_is_decided_in_this_method": true, "net_moment_μB_per_formula_unit": 0.0, "formation_energy_with_spin_orbit_eV_per_atom": -1.635, "band_gap_with_spin_orbit_eV": 1.76, "dimensions_of_bonding": 3, "is_polar": false, "nearest_neighbours_Å": {"V–Br": 2.66, "Np–Br": 2.89, "K–Br": 3.21}, "neighbours": {"K": "6 Br at 3.21 Å [KBr₆ octahedron]", "Np": "6 Br at 2.89 Å [NpBr₆ octahedron, angles 80 to 95°]", "V": "6 Br at 2.66 Å [VBr₆ octahedron, angles 88 to 95°]", "Br": "1 V at 2.66 Å, 1 Np at 2.89 Å and 1 K at 3.21 Å"}, "lowest_mixture_of_other_formulas": [{"formula": "K2NpBr5", "space_group": "Pnma", "share_of_atoms": 0.444, "formation_energy_eV_per_atom": -2.006, "structure_is_by_analogy": true}, {"formula": "VBr2", "space_group": "P-3m1", "share_of_atoms": 0.333, "formation_energy_eV_per_atom": -1.209, "structure_is_from": "the Materials Project"}, {"formula": "NpBr3", "space_group": "P6_3/m", "share_of_atoms": 0.222, "formation_energy_eV_per_atom": -1.952, "structure_is_from": "the Materials Project"}], "energy_above_that_mixture_meV_per_atom": 63}, "notes_on_the_results": {"notes": ["Through its 6 Br, Np shares edges with 3 V. Through its 6 Br, V shares edges with 3 Np. That count leaves out K.", "The formation energy is relative to bcc K, α-Np, V's fitted energy and solid Br₂.", "In its magnetic order, a distortion strains the crystal by up to 0.9% and shifts atoms by up to 0.04 Å, which is averaged out in the structure that is given.", "Occupations of the d shells' natural orbitals, out of 1 for each spin, with U = 1 eV on V: V, majority 0.99 × 3, 0.16 × 2 and minority 0.13 × 2, 0.03 × 3.", "Its band edges weren't searched for again with spin–orbit coupling, so its gap with that may be too wide."]}, "run_times": {"relaxation_and_ground_state": ["The learned potential PET-OMat, first guess at the structure, which DFT may not use (18 atoms): 10 s on 4 vCPUs (Intel Xeon).", "r²SCAN+U+rVV10 single point, 27 runs (spin-polarised): from 25 s (18 atoms, 32 k-points, light settings) to 11 min (36 atoms, 54 k-points) on 16 vCPUs (Intel Xeon), summing to 62 min.", "r²SCAN+U+rVV10 relaxation, 8 runs (spin-polarised): from 79 s (18 atoms, 32 k-points, 2 steps) to 39 min (36 atoms, 54 k-points, 7 steps) on 16 vCPUs (Intel Xeon), summing to 1.7 h.", "r²SCAN+U+rVV10 single point with band energies, 3 runs (36 atoms, spin-polarised): from 3.5 min (6 k-points, bands at 8 k-points) to 7.3 min (54 k-points, bands at 63 k-points) on 16 vCPUs (Intel Xeon), summing to 18 min.", "r²SCAN+U+rVV10+SOC single point with band energies (36 atoms, 6 k-points, bands at 8 k-points): 38 min on 16 vCPUs (Intel Xeon).", "Together these used 59 vCPU-hours."]}}